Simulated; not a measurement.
{"formula": "TaAgAu2", "space_group": "P4/mmm", "property": "orbital make-up of the electronic states", "method": {"name": "r²SCAN, with Löwdin's projections of the states", "program": "our DFT code", "known_error": "In our tests on 61 crystals, our DFT code and VASP agreed within 0.05 eV on a centre and 1 point on a share nine times in ten, but another choice of orbitals often changes a share by 10 to 60% of itself, and typically moves a centre by 0.1 eV, or by 0.3 for an early metal's d and 0.7 for a metal's p."}, "notes": ["Our DFT code projects the states on free atoms' orbitals, made orthogonal by Löwdin's method, and our own script averages over energy, so counts and shares are approximate.", "A shell's centre is the mean energy of the middle 80% of its filled states, over all its element's atoms, and its marks are the means around their 10% and 90% points. Its count includes its share of the bonds, so a formally empty shell has one too.", "Energies are from the Fermi level, and states are counted down to −12 eV, or −17 for Ta 5d. A shell may have gaps between its marks, so its centre is a mean and needn't be a level. Weight in a distant band can pull a mark far out, and the centre too.", "Densities of states are of both spins, and are converged to about 5%, except beside narrow peaks and in dips. Those at the Fermi level are averaged over about 0.1 eV, so beside a steep edge they take in its tail.", "The rest of the states lies in shells that aren't named, such as most elements' outer s, or in no orbital, as between the atoms. Most metals' empty p shells aren't projected on, so their neighbours' counts and shares take in part of that weight.", "These states are calculated without spin–orbit coupling, which would split Au 5d and Ta 5d."], "structure": {"cell": {"a": 2.926, "c": 8.108}, "sites": [["Ta", "1a", 0, 0, 0], ["Ag", "1b", 0, 0, 0.5], ["Au", "2h", 0.5, 0.5, 0.2439]], "relaxed_in": "r²SCAN", "starting_structure": "a calculated one from the Alexandria database"}, "values": {"filled_shells": {"Ta 5d": {"electrons_per_atom": 4.1, "centre_eV": -2.64, "lower_mark_eV": -6.5, "upper_mark_eV": -0.4}, "Ag 4d": {"electrons_per_atom": 9.9, "centre_eV": -4.6, "lower_mark_eV": -6.4, "upper_mark_eV": -3.3}, "Au 5d": {"electrons_per_atom": 9.6, "centre_eV": -5.15, "lower_mark_eV": -6.7, "upper_mark_eV": -3.1}}, "states_at_the_fermi_level_per_eV_per_atom": 0.54, "mean_states_per_eV_per_atom_in_ranges_from_the_fermi_level": {"−1.5 to 0 eV": 0.53, "−0.3 to 0 eV": 0.5, "0 to 0.3 eV": 0.62, "0 to 1.5 eV": 0.45}, "shares_at_the_fermi_level_percent": {"Ta 5d": 54, "Au 5d": 13, "Ag 4d": 2, "the rest": 30}, "states_at_the_fermi_level_per_eV_per_atom_of_its_element": {"Ta 5d": 1.17, "Ag 4d": 0.049, "Au 5d": 0.15}}, "ground_state": {"method": "r²SCAN", "program": "our DFT code", "energy_above_hull_meV_per_atom": 49, "magnetic_order": "none"}, "notes_on_the_results": {"notes": ["Within 1.5 eV of the Fermi level the density of states, per eV and atom and averaged over about 0.1 eV, is highest (0.64) at −1.05 eV. Within 1.5 eV of the Fermi level it is lowest (0.33) at +0.80 eV."]}, "run_times": {"this_property": ["Our DFT code, r²SCAN single point with density of states (4 atoms, 720 k-points, 3,872-point k-mesh for the density of states): 22 s on 4 vCPUs (AMD EPYC)."]}}